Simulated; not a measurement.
{"formula": "Hf5Sn4", "space_group": "P6_3/mcm", "property": "shifts of the vibrations at Γ with pressure", "method": {"name": "harmonic modes at Γ, from force constants by perturbation theory in r²SCAN, in cells with 2% less and more volume, with the shape and atoms relaxed", "program": "The DFT code, with our own scripts for the modes and their slopes", "known_error": "In our only test on a metal, Sb, the slope was nearly twice the measured one, while in 14 insulators without moments, half of 62 measured slopes, all under 10 cm⁻¹ per GPa, were met within 0.4."}, "notes": ["A Grüneisen parameter is −d ln ν/d ln V, and a slope is that times the frequency over the bulk modulus, both at zero pressure and 0 K.", "In our tests, two codes' Grüneisen parameters differed by up to 0.15 for lines above 170 cm⁻¹, and mostly by up to 0.4 for those from 90 to 150, and none under 90 was compared. For a line near 90 cm⁻¹ that pressure softens fast, they were −5.9 and −4.4.", "In our tests on 20 non-magnetic metals in r²SCAN, 1.5 times the k-points along each axis changed the highest line's Grüneisen parameter by 3% or less in 18, and by 10 and 14% in the other two.", "The k-points can move a metal's low modes far: in our tests a denser mesh raised one by half in one metal, and made a large imaginary one real in another.", "The values leave out spin–orbit coupling."], "caution": "Some of these results are doubtful; see the notes after them.", "values": {"highest_mode_slope_cm-1_per_GPa": 3.1, "highest_mode_gruneisen_parameter": 1.6, "least_gruneisen_parameter_of_modes_from_50_cm-1": 1.0, "modes": [{"frequency_cm-1": 58, "symmetry": "E2u", "allowed_in": "neither Raman nor infrared", "gruneisen_parameter": 1.3, "slope_cm-1_per_GPa": 0.6, "kinetic_energy_and_motion": "Hf 65%, Sn 35%"}, {"frequency_cm-1": 72, "symmetry": "E2g", "allowed_in": "Raman", "gruneisen_parameter": 2.0, "slope_cm-1_per_GPa": 1.2, "kinetic_energy_and_motion": "Hf 82%, Sn 18%"}, {"frequency_cm-1": 73, "symmetry": "E1u", "allowed_in": "infrared", "gruneisen_parameter": 1.9, "slope_cm-1_per_GPa": 1.2, "kinetic_energy_and_motion": "Hf 63%, Sn 37%"}, {"frequency_cm-1": 74, "symmetry": "E1g", "allowed_in": "Raman", "gruneisen_parameter": 1.0, "slope_cm-1_per_GPa": 0.7, "kinetic_energy_and_motion": "Hf 63%, Sn 37%"}, {"frequency_cm-1": 75, "symmetry": "B1u", "allowed_in": "neither Raman nor infrared", "gruneisen_parameter": 1.6, "slope_cm-1_per_GPa": 1.0, "kinetic_energy_and_motion": "Hf 62%, Sn 38%"}, {"frequency_cm-1": 75, "symmetry": "A2g", "allowed_in": "neither Raman nor infrared", "gruneisen_parameter": 2.3, "slope_cm-1_per_GPa": 1.4, "kinetic_energy_and_motion": "Hf 78%, Sn 22%"}, {"frequency_cm-1": 76, "symmetry": "B2u", "allowed_in": "neither Raman nor infrared", "gruneisen_parameter": 2.3, "slope_cm-1_per_GPa": 1.4, "kinetic_energy_and_motion": "Hf 84%, Sn 16%"}, {"frequency_cm-1": 85, "symmetry": "B2g", "allowed_in": "neither Raman nor infrared", "gruneisen_parameter": 1.0, "slope_cm-1_per_GPa": 0.7, "kinetic_energy_and_motion": "Hf 72%, Sn 28%"}, {"frequency_cm-1": 94, "symmetry": "B1g", "allowed_in": "neither Raman nor infrared", "gruneisen_parameter": 1.6, "slope_cm-1_per_GPa": 1.3, "kinetic_energy_and_motion": "Hf 100%"}, {"frequency_cm-1": 97, "symmetry": "E1u", "allowed_in": "infrared", "gruneisen_parameter": 2.3, "slope_cm-1_per_GPa": 1.9, "kinetic_energy_and_motion": "Hf 87%"}, {"frequency_cm-1": 98, "symmetry": "E2g", "allowed_in": "Raman", "gruneisen_parameter": 2.0, "slope_cm-1_per_GPa": 1.7, "kinetic_energy_and_motion": "Hf 86%"}, {"frequency_cm-1": 98, "symmetry": "A2u", "allowed_in": "infrared", "gruneisen_parameter": 1.8, "slope_cm-1_per_GPa": 1.5, "kinetic_energy_and_motion": "Hf 83%, Sn 17%"}, {"frequency_cm-1": 112, "symmetry": "E2u", "allowed_in": "neither Raman nor infrared", "gruneisen_parameter": 1.8, "slope_cm-1_per_GPa": 1.7, "kinetic_energy_and_motion": "Hf 92%"}, {"frequency_cm-1": 116, "symmetry": "E1g", "allowed_in": "Raman", "gruneisen_parameter": 1.6, "slope_cm-1_per_GPa": 1.5, "kinetic_energy_and_motion": "Hf 100%"}, {"frequency_cm-1": 117, "symmetry": "A1g", "allowed_in": "Raman", "gruneisen_parameter": 1.2, "slope_cm-1_per_GPa": 1.2, "kinetic_energy_and_motion": "Hf 57%, Sn 43%"}, {"frequency_cm-1": 125, "symmetry": "E2g", "allowed_in": "Raman", "gruneisen_parameter": 1.7, "slope_cm-1_per_GPa": 1.8, "kinetic_energy_and_motion": "Hf 85%, Sn 15%"}, {"frequency_cm-1": 130, "symmetry": "A2u", "allowed_in": "infrared", "gruneisen_parameter": 1.9, "slope_cm-1_per_GPa": 2.0, "kinetic_energy_and_motion": "Sn 84%, Hf 16%"}, {"frequency_cm-1": 134, "symmetry": "E2u", "allowed_in": "neither Raman nor infrared", "gruneisen_parameter": 1.9, "slope_cm-1_per_GPa": 2.1, "kinetic_energy_and_motion": "Sn 80%, Hf 20%"}, {"frequency_cm-1": 140, "symmetry": "A2g", "allowed_in": "neither Raman nor infrared", "gruneisen_parameter": 1.8, "slope_cm-1_per_GPa": 2.1, "kinetic_energy_and_motion": "Sn 57%, Hf 43%"}, {"frequency_cm-1": 151, "symmetry": "B2u", "allowed_in": "neither Raman nor infrared", "gruneisen_parameter": 2.0, "slope_cm-1_per_GPa": 2.6, "kinetic_energy_and_motion": "Sn 84%, Hf 16%"}, {"frequency_cm-1": 152, "symmetry": "E2g", "allowed_in": "Raman", "gruneisen_parameter": 1.8, "slope_cm-1_per_GPa": 2.3, "kinetic_energy_and_motion": "Sn 85%, Hf 15%"}, {"frequency_cm-1": 152, "symmetry": "B2g", "allowed_in": "neither Raman nor infrared", "gruneisen_parameter": 2.0, "slope_cm-1_per_GPa": 2.5, "kinetic_energy_and_motion": "Sn 72%, Hf 28%"}, {"frequency_cm-1": 155, "symmetry": "A2u", "allowed_in": "infrared", "gruneisen_parameter": 1.6, "slope_cm-1_per_GPa": 2.1, "kinetic_energy_and_motion": "Sn 63%, Hf 37%"}, {"frequency_cm-1": 155, "symmetry": "E1g", "allowed_in": "Raman", "gruneisen_parameter": 2.1, "slope_cm-1_per_GPa": 2.7, "kinetic_energy_and_motion": "Sn 62%, Hf 38%"}, {"frequency_cm-1": 161, "symmetry": "E1u", "allowed_in": "infrared", "gruneisen_parameter": 1.8, "slope_cm-1_per_GPa": 2.4, "kinetic_energy_and_motion": "Sn 71%, Hf 29%"}, {"frequency_cm-1": 163, "symmetry": "B1u", "allowed_in": "neither Raman nor infrared", "gruneisen_parameter": 1.6, "slope_cm-1_per_GPa": 2.2, "kinetic_energy_and_motion": "Sn 77%, Hf 23%"}, {"frequency_cm-1": 167, "symmetry": "E1u", "allowed_in": "infrared", "gruneisen_parameter": 1.6, "slope_cm-1_per_GPa": 2.2, "kinetic_energy_and_motion": "Sn 87%"}, {"frequency_cm-1": 178, "symmetry": "E2u", "allowed_in": "neither Raman nor infrared", "gruneisen_parameter": 1.49, "slope_cm-1_per_GPa": 2.2, "kinetic_energy_and_motion": "Sn 78%, Hf 22%"}, {"frequency_cm-1": 178, "symmetry": "E2g", "allowed_in": "Raman", "gruneisen_parameter": 1.65, "slope_cm-1_per_GPa": 2.5, "kinetic_energy_and_motion": "Sn 68%, Hf 32%"}, {"frequency_cm-1": 181, "symmetry": "B1u", "allowed_in": "neither Raman nor infrared", "gruneisen_parameter": 1.6, "slope_cm-1_per_GPa": 2.4, "kinetic_energy_and_motion": "Hf 88%"}, {"frequency_cm-1": 186, "symmetry": "A1g", "allowed_in": "Raman", "gruneisen_parameter": 1.59, "slope_cm-1_per_GPa": 2.5, "kinetic_energy_and_motion": "Sn 57%, Hf 43%"}, {"frequency_cm-1": 189, "symmetry": "A2g", "allowed_in": "neither Raman nor infrared", "gruneisen_parameter": 1.68, "slope_cm-1_per_GPa": 2.7, "kinetic_energy_and_motion": "Hf 79%, Sn 21%"}, {"frequency_cm-1": 207, "symmetry": "E1u", "allowed_in": "infrared", "gruneisen_parameter": 1.43, "slope_cm-1_per_GPa": 2.5, "kinetic_energy_and_motion": "Sn 57%, Hf 43%"}, {"frequency_cm-1": 233, "symmetry": "B1u", "allowed_in": "neither Raman nor infrared", "gruneisen_parameter": 1.6, "slope_cm-1_per_GPa": 3.1, "kinetic_energy_and_motion": "Sn 74%, Hf 26%"}], "bulk_modulus_GPa": 119, "percent_change_of_axes_for_1_percent_of_volume": {"a": 0.33, "c": 0.33}}, "structure": {"cell": {"a": 8.732, "c": 5.883}, "sites": [["Hf", "4d", "1/3", "2/3", 0], ["Hf", "6g", 0.2815, 0, 0.25], ["Sn", "2b", 0, 0, 0], ["Sn", "6g", 0.6127, 0, 0.25]], "relaxed_in": "r²SCAN", "starting_structure": "a calculated one from the Materials Project"}, "ground_state": {"method": "r²SCAN", "program": "dft", "energy_above_hull_meV_per_atom": 0, "magnetic_order": "none"}, "notes_on_the_results": {"notes": ["If it's really a metal, free electrons largely hide the infrared lines.", "A separate calculation of its harmonic spectrum, by frozen waves, found no imaginary mode at its own wavevectors.", "The remaining notes are on the crystal's structure and ground state.", "Learned potentials relaxed some other structures of this formula and put them higher, and DFT didn't calculate them, so one may still be lower."]}, "run_times": {"this_property": ["r²SCAN relaxation in a fixed cell, 5 runs (18 atoms, 324 k-points): from 16 s (2 steps) to 25 s (3 steps) on 16 vCPUs (AMD EPYC), summing to 1.7 min.", "r²SCAN DFPT Γ-point phonons with their ground state, 2 runs (18 atoms, 324 k-points): 66 to 86 min each on 16 vCPUs (AMD EPYC).", "r²SCAN DFPT Γ-point phonons with their ground state (18 atoms, 324 k-points): 84 min on 32 vCPUs (Intel Xeon).", "Together these used 86 vCPU-hours."]}}